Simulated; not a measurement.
{"formula": "Cs4RbCd3F12", "space_group": "Im-3m", "property": "magnetic ground state among collinear orders", "method": {"name": "r²SCAN", "program": "dft", "known_error": "On oxides and halides that come out as metals without a U in our tests, it told rightly whether a magnet has a net moment or is an antiferromagnet in 25 of 44, and gave moments to 32 of 38 that have no magnetic order. Its competing phases and elements may have used any of our builds. Put on one zero, their energies agreed within 0.13 meV per atom in nine of ten, but about one magnetic run in fifty ended in another state."}, "notes": ["The moments are spins alone, and a site's is that within a sphere whose radius is about 0.4 of its atom's shortest bond.", "A label such as F1 counts that element's sites, in the structure's order.", "Without a U, r²SCAN can turn an insulating oxide or halide with moments into a metal.", "r²SCAN can give a metal moments that are too large, or that the real one lacks, and can choose the wrong order."], "caution": "Some of these results are doubtful; see the notes after them.", "structure": {"cell": {"a": 9.209}, "sites": [["Cs", "8c", 0.25, 0.25, 0.25], ["Rb", "2a", 0, 0, 0], ["Cd", "6b", 0, 0.5, 0.5], ["F", "12d", 0.25, 0, 0.5], ["F", "12e", 0.2762, 0, 0]], "relaxed_in": "r²SCAN", "starting_structure": "a calculated one from the Alexandria database"}, "values": {"magnetic_order": "ferromagnetic", "kind_of_order_is_decided_in_this_method": false, "net_moment_μB_per_formula_unit": 1.0, "magnetisation_T": 0.03, "site_moments_μB": {"Cd": 0.08, "F1": 0.05, "F2": 0.08}, "spin_polarisation_at_fermi_level_percent": -96, "whole_band_gap_of_the_insulating_spin_eV": 5.26, "list_of_orders": [{"order": "parallel spins", "energy_meV_per_magnetic_atom": 0}, {"order": "no moments", "energy_meV_per_magnetic_atom": 14.3}]}, "ground_state": {"method": "r²SCAN", "program": "dft", "energy_above_hull_meV_per_atom": 19}, "notes_on_the_results": {"notes": ["A rougher run with slight opposed spins ended close enough in energy to parallel spins that those may not be the lowest, so the kind of order isn't decided.", "By their coarse meshes of k-points, the list's energies can be several meV off.", "The polarisation is averaged over about 0.1 eV, and is negative since it favours the minority spin.", "The pairs that F bridges at over 140° are Cd–F–Cd at 4.60 Å (180°).", "This is the lowest state found from five collinear starts. The list's distances and energies, per Cd, are from rougher runs with fewer k-points, on the structure relaxed from parallel spins. With the full k-points, and relaxed only where that promised a gain, the best other state lies 14.2 meV per Cd higher. One rougher run, whose opposed spins are slight within the atomic spheres, ended 4.5 meV per Cd above parallel spins, and isn't counted among the other states. So parallel spins may lead by less or not at all.", "The ground state's Fermi level lies about 0.2 eV below a gap of about 4.9 eV, with 1 hole between them for every 20 atoms. A functional without exact exchange, or a high symmetry, can spread out a carrier that the real crystal traps. It is a half-metal, with its gap in the majority spin."]}}